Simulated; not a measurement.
{"formula": "C14H8O2", "space_group": "P2_1/c", "property": "refractive index and optical absorption", "method": {"name": "r²SCAN+rVV10 by independent particles, moved to HSE06's gap, without excitons, local fields, phonons or spin–orbit coupling", "program": "dft", "known_error": "In our tests on three crystals of molecules or rare-gas atoms the refractive index was 6 to 9% too high, partly because their relaxed cells are denser than the measured ones."}, "notes": ["Local fields, which are strong in a molecule or a molecular ion, would lower the index most along its bonds, and can halve the birefringence, though they hardly changed a carbonate's.", "The onsets rest on HSE06's gap, which is too narrow in such crystals, and leave out excitons, which lower a real edge and so take back much of that error, or reverse it. In our two tests, that gap lay 0.3 and 0.4 eV above the measured edge of absorption.", "Coordinates of k are in the reciprocal axes of the conventional cell.", "The remaining notes are on the crystal's structure and ground state.", "In a crystal of molecules, the gap in r²SCAN+rVV10 was typically 35 to 45% narrower than by G₀W₀ in our tests."], "values": {"refractive_index_at_long_wavelengths": 2.03, "electronic_permittivity": 4.12, "refractive_index_at_589_nm": 2.21, "refractive_index_at_589_nm_by_polarisation": {"along b": 1.77, "at 18° from c": 2.21, "at 14° from a": 2.58}, "birefringence_at_long_wavelengths": 0.62, "birefringence_at_589_nm": 0.806, "abbe_number": 5.2, "onset_of_direct_absorption_at_1_per_μm_eV": 2.94, "onset_above_band_gap_eV": 0.24, "onset_of_direct_absorption_at_10_per_μm_eV": 2.99, "direct_absorption_at_589_nm_per_μm": 0, "efficiency_of_an_ideal_solar_cell_0.5_μm_thick_by_direct_absorption_percent": 4.7}, "structure": {"cell": {"a": 8.788, "b": 3.775, "c": 15.507, "beta": 121.78}, "sites": [["C", "4e", 0.0134, 0.2288, 0.1116], ["C", "4e", 0.0572, 0.5615, 0.484], ["C", "4e", 0.1175, 0.6553, 0.865], ["C", "4e", 0.1968, 0.2299, 0.6737], ["C", "4e", 0.243, 0.5119, 0.55], ["C", "4e", 0.2922, 0.7101, 0.9307], ["C", "4e", 0.3124, 0.1513, 0.1427], ["H", "4e", 0.0772, 0.5221, 0.7944], ["H", "4e", 0.2518, 0.0995, 0.7466], ["H", "4e", 0.3976, 0.6312, 0.9185], ["H", "4e", 0.4559, 0.1882, 0.1909], ["O", "4e", 0.3607, 0.6285, 0.5228]], "relaxed_in": "r²SCAN+rVV10", "starting_structure": "a measured one from the Crystallography Open Database"}, "ground_state": {"method": "r²SCAN+rVV10", "program": "dft", "energy_above_hull_meV_per_atom": 253, "magnetic_order": "none"}, "notes_on_the_results": {"notes": ["Every transition is moved up by 0.66 eV, which makes the least direct gap 2.93 eV, as in HSE06. The band gap in HSE06 is 2.70 eV, and without phonons nothing is absorbed between the two.", "The transition across r²SCAN+rVV10's least direct gap, at the zone-boundary point k = (0.5, 0, 0), is forbidden or nearly so: its Kane energy 2|p|²/m is under 0.01 eV. The first transition at that point whose mean Kane energy is 1 eV or more lies 1.79 eV higher. But absorption is strong just above that gap, so the transition across the least direct gap doesn't describe the edge.", "The polarisations' onsets lie close together: their spread, from where one reaches 1 per μm to where all do, is 0.06 eV.", "Up to 10 eV, the mean ε₂, smoothed by 0.1 eV, has 6 peaks, of which the lowest in energy and the most prominent are 7.1 at 3.1 eV, 5.8 at 3.6 eV, 6.6 at 5.3 eV and 5.5 at 5.9 eV.", "Sunlight (AM1.5G) offers 4.0 mA/cm² above the band gap of 2.70 eV, of which a film 500 nm thick on a mirror, with no reflection at its front, absorbs 2.1 by direct transitions. With only the radiative loss of a perfect absorber with that gap, a film's efficiency would be 4.7%.", "The remaining notes are on the crystal's structure and ground state.", "Its volume ends 8% smaller than in the measured structure from which it began. The calculation leaves out thermal and zero-point expansion.", "Another structure of this formula, one from the Materials Project in space group P2_1/c too, made of separate C₁₄H₈O₂ molecules whose atoms are bonded differently, lies 43 meV per atom below the crystal."]}, "run_times": {"this_property": ["HSE06 single point with band energies (48 atoms, 30 k-points, bands at 8 k-points): 33 s on 16 vCPUs (AMD EPYC).", "r²SCAN+rVV10 single point with independent-particle optics (48 atoms, 48 k-points, 24-point k-mesh for the optics, 187 bands, k·p interpolation between the k-points): 24 s on 16 vCPUs (AMD EPYC).", "r²SCAN+rVV10 single point with independent-particle optics (48 atoms, 48 k-points, 1 k-point for the optics, 62 empty bands): 15 s on 16 vCPUs (AMD EPYC).", "Together these used 19 vCPU-minutes."]}}